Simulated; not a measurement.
{"formula": "LaCr4N4", "space_group": "I4/m", "property": "optical response and colour of a metal", "method": {"name": "r²SCAN", "program": "dft", "known_error": "In our tests on 21 metals, its reflectance near 633 nm missed the measured one by 4 percentage points in the median, but by 19 to 28 in copper, TiN and AuAl₂, and in an earlier test by 38 in VN."}, "notes": ["The spectrum is that of independent particles, without local fields or spin–orbit coupling. The free electrons' damping isn't calculated, but taken as 0.1 eV. The transitions between bands are smeared by 0.1 eV, and their lifetimes, which would smooth peaks and dips, are left out.", "A reflectance is a flat surface's at normal incidence, and the colour is that of its mirror reflection in daylight. They and ε are means over polarisations. The film is free-standing and has that mean ε, and the sunlight is AM1.5G. The sphere is far smaller than the wavelength, and a value for a range is a mean over photon energy.", "The lowest plasmon is taken as the first energy at which ε₁ rises through zero with an ε₂ under 2, or under 5 if that zero is sharp. The strongest peak of energy loss can lie far higher. Over 8 eV ε₁ often grazes zero, so the plasmon can be many eV wide, and another zero could have counted. Its energy hasn't been tested against measurement.", "The remaining notes are on the crystal's structure and ground state.", "r²SCAN can give a metal moments that are too large, or that the real one lacks, and can choose the wrong order.", "r²SCAN puts the magnetic metals Cr, Fe and Co too low in energy beside many of their compounds, so this crystal's energy above the hull may be too high."], "structure": {"cell": {"a": 8.032, "c": 3.122}, "sites": [["La", "2a", 0, 0, 0], ["Cr", "8h", 0.1637, 0.384, 0], ["N", "8h", 0.2636, 0.6094, 0]], "relaxed_in": "r²SCAN", "starting_structure": "a calculated one, made by putting other elements into a structure from the Materials Project or the Crystallography Open Database and relaxing it with the learned potential PET-OMat"}, "values": {"unscreened_plasma_energy_of_free_electrons_eV": 2.59, "least_unscreened_plasma_energy_over_polarisations_eV": 0.81, "polarisation_of_plasmon_and_onset": "along c", "lowest_plasmon_eV": 14.1, "interband_onset_eV": 0.4, "reflectance_percent": {"450 nm": 39, "550 nm": 44, "633 nm": 47, "650 nm": 48}, "permittivity_at_633_nm": {"ε1": 4.2, "ε2": 17}, "interband_ε2": {"0.5 eV": 2.2, "0.75 eV": 10, "1 eV": 20, "1.25 eV": 24, "1.5 eV": 20, "2 eV": 16, "3 eV": 10, "5 eV": 8.8}, "colour_CIELAB": {"L*": 73, "a*": 0, "b*": 6, "C*": 6}, "sunlight_absorbed_by_an_opaque_piece_percent": 52, "daylight_through_a_10_nm_film_percent": 31, "width_of_hyperbolic_range_eV": 0.28, "absorption_of_a_small_sphere_in_water_um2_per_um3": {"400 to 700 nm": 16, "700 to 1350 nm": 4.7}, "mean_interband_ε2_from_800_to_2500_nm": 17}, "ground_state": {"method": "r²SCAN", "program": "dft", "energy_above_hull_meV_per_atom": 76, "magnetic_order": "antiferromagnetic"}, "notes_on_the_results": {"notes": ["The free electrons' plasma energy is 2.59 eV (0.8 across c and 4.3 along c). The plasmon is given for light polarised along c, where the crystal conducts best. That polarisation's ε₁ first rises through zero at 0.78 eV, but with an ε₂ of 21 that is too damped to count as a plasmon. The lowest zero that is sharp, or has little loss, is the plasmon at 14.10 eV.", "Up to 8 eV, the mean ε₂ of the transitions between bands has a local peak of 26 at 1.2 eV. For light polarised along c, the ε₂ of the transitions between bands first reaches 1 at 0.40 eV. A clear window, in which it stays under 1 just above the plasmon, is looked for only where the plasmon lies under 5 eV.", "At 633 nm, depending on the polarisation, it reflects 45% across c and 51% along c, a contrast of 6 points.", "The absorption of a small sphere of it in water has no strong, clear peak between 0.5 and 5 eV, but rises to 41 μm² per μm³ by 5 eV. The sphere's plasmon needs ε₁ near −3.5 and a small ε₂.", "From 0.3 eV, the lowest energy that is looked at, to 0.58 eV the crystal is hyperbolic: ε₁ is negative for one polarisation and positive for another, and in both larger in size than ε₂. The loss matters least at 0.39 eV, where ε is 21 + 2.1i across c and −86 + 31i along c. Its upper end is set by the negative ε₁, and just beyond it ε is −18 + 18i along c.", "These are the figures of the magnetic order that is given, and can change much with that order. The plasma energy and colour can be far off if the moments are false. Its free electrons move almost only along one direction. Such a metal often opens a gap by a Peierls distortion, which needs a larger cell or less symmetry than the relaxation allows. r²SCAN misplaces the f levels of La, so the transitions from or to them are unreliable."]}, "run_times": {"this_property": ["r²SCAN single point with independent-particle optics (9 atoms, 1,029 k-points, 111 bands, k·p interpolation between the k-points, spin-polarised): 91 s on 16 vCPUs (AMD EPYC)."]}}